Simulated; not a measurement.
{"film": "Rh", "face": "Rh(111)", "precursor": "Rh(C2H4)2Cp", "co_reactants": ["(CH3)3CNH2"], "abbreviations": {"CpH": "cyclopentadiene, C5H6", "Cp": "cyclopentadienyl, C5H5"}, "about": "A calculated cycle of thermal atomic layer deposition (ALD), in growth on one face of the film itself, so it says nothing of nucleation on another material. Its values are calculated, and use a measurement only where they say so. The precursor and the process may never have been tried, and volatility wasn't calculated. * marks an adsorbed species, (g) a gas and (s) a solid. Formulas show which atoms are joined, and no multiple bonds.", "caveat": "In rev-vdW-DF2's tests of this slab with Cl, CO and an adatom, a finer k-mesh than the energies' moved an energy of adsorption by up to 0.01 eV (0.6%), a wider cell (where the site was the same) by 0.04 eV (2.1%), and more held layers by 0.06 eV (3.0%), where the percentages are of those energies' mean size. The clean slab has no moment in rev-vdW-DF2, but r²SCAN+rVV10 has a magnetic state that is 3 meV an atom lower, which isn't used.", "series": ["Thermal ALD on Rh(111) with (CH3)3CNH2, in which the metal's precursor changes", "Thermal ALD on Rh(111) from Rh(C2H4)2Cp, in which the co-reactant changes", "Thermal ALD from Rh(C2H4)2Cp and (CH3)3CNH2, in which the film or its face changes"], "conditions": "Rh(C2H4)2Cp at 10 Pa for 2 s, then (CH3)3CNH2 at 100 Pa for 10 s, each followed by 5 s in vacuum.", "method": {"slab": "The slab was cut from the crystal at rev-vdW-DF2's lattice (a = 3.811 Å), and is 6.6 Å thick, with its lowest 50% of atoms held.", "dft": "Plane-wave PAW DFT in our DFT code. Each adsorbed fragment and each step was calculated alone on a slab about 11 to 14 Å wide. Learned potentials proposed poses and paths, and rev-vdW-DF2 gave the structures and the adsorbates' harmonic vibrations. r²SCAN+rVV10, optB88-vdW and RPBE are single points on those. optB88-vdW is close kin to rev-vdW-DF2, so their agreement shows little. RPBE has no dispersion, and can leave a molecule unbound on those structures, which acts as a false barrier to its landing, so its kinetics means little for bulky precursors.", "network": "The steps were listed by rule: the loss of each ligand, the scissions of small fragments, chosen transfers of H and of ligands, and the ways to volatile products. A step outside that list may be faster. A metal complex or silane that any of our cycles doses is taken only in the pose in which it lands, even where a step makes it on the face. Some have a form that is lower by 0.2 to about 2 eV, so such a step can be far too slow. A larger ligand breaks down only by the one or two routes that a rough search with the learned potential PET-MAD found easiest, and takes H in one order. That choice matters: for one Ru precursor, adding other cycles' carbon fragments cut the growth 7 to 600 times, and the precursor's own deposition thousands of times.", "rates": "Harmonic transition-state theory, on the adsorbates' own modes less a saddle's lowest, with those under 50 cm⁻¹ raised to that, and ideal gases with their full entropy. There's no tunnelling, and equivalent paths count once. Diffusion and a molecule's landing in its adsorbed state are assumed to have no barrier. An atom joins or leaves a solid, with no barrier, as a bare adatom. On a flat face a lone one usually lies well above the solid, so the last ligand may leave more easily at a real step or island. A metal atom can also do so with one of the face's O, as at a kink, and in a further run with one halogen. Either can give etching, which may or may not be real. Where DFT's layers of a compound film's own elements, or of Al or Zn, gather into islands, atoms also pass straight between those and the solids, which can speed etching as well as growth, though a step's values are a lone adatom's. Other atoms first have to leave theirs.", "simulation": "Our own mean-field rate equations, with 15 sites a nm² and nothing fitted to measurements, ran from the clean face for up to 100 cycles. Residues can go on building up for thousands, so even a growth that isn't marked as still changing may later fall, or stop. By-products never return, one with a metal, Si or B but no C or H leaves no faster than its vapour pressure in that functional allows (where it isn't also a reactant, and the calculated solids and 100 Pa of O2 can make it up; RPBE's is often many powers of ten above the others', and can give false etching), and the face keeps its structure. In a cycle, residues stay on top and block the face, and a solid that their chemical potentials favour is only noted. The precursor was also run by itself, on the steps that all its cycles on this face share, and once more with its metal's carbides, nitrides, oxides and phosphides free to grow and one atomic layer of the film within reach. Any carbon of its own can also become graphite, with no barrier, in a third such run, and in no other. In those three its own O, and its N except on a nitride, are crowded as its other fragments are. No other solid has a surface of its own, so the model can miss the growth of an oxide that ends a real window. The cycles ended sooner only where they repeated exactly, or were very slow to integrate. Any others are marked as still changing if their deposit varied by over 5% plus 0.005 atoms a nm² in the last 30, unless they swing. A swing's mean can depend on the time steps. Bare foreign adatoms that are under 1e-20 a site name no solid, unless the face also holds islands of them, or bare carbon chains.", "crowding": "A fragment's binding weakens as in DFT's layers of it, or of one with the same two or more atoms other than H, and steeply beyond the densest, which a small cell can make too sharp for a large ligand. Any other, and NH3, is raised by the layer's spreading pressure times its van der Waals footprint, and if it's volatile by at most its binding. Any attraction in DFT's layers is left out, unless single atoms gather into islands. A gas with a calculated vapour pressure counts as volatile above 1e-4 Pa, a sharp switch that can itself start or stop the growth. Only this cycle's own layers lend their curves, so another cycle on this face may crowd the same fragment differently. A molecule that may lie on top of the layer takes almost no room, so one that evaporates slowly can pile up past a layer. A metal complex's saddle is raised as its reactants are, and any other by the mean of its two sides. There are no hydrogen bonds between unlike species, so NH3 and H2O are hindered too much. In 5678 of our rev-vdW-DF2 calculations of a fragment or a saddle in a layer of another, made after this rule was chosen, the mean rise was 0.52 eV, and 0.80 eV by this rule, whose mean error was 0.50 eV (77% of the rises' mean size). 40% of those layers were of O, CO, Cl or F, and 75% on pure metals. A full layer can jam, since a step's products need their whole size in it, which can give a false lack of growth. Growth can be very sensitive to those sizes: making one residue 7% smaller cut one cycle's a hundredfold, and giving fragments that differ only in H their own sizes, in place of one, moved some onsets by over 200 K, in several functionals alike. The model also assumes that H crowds only H, that bare metal atoms crowd only each other, that a co-reactant's own O, N, halogen, Si, B, Al or Zn species crowd only each other (but for O beside a halide or oxide precursor), and that all the rest crowd each other. In DFT's layers those groups do crowd each other. The assumption stands in for a real layer's defects and for reactions on top of it, so the groups' amounts can add up to more than a real face holds. One further run has a single group. Where a layer was calculated in two cells, and its lone fragment binds more strongly in the wider one than in the narrower, that gain is left out, as is any smaller repulsion."}, "checks_against_measurements": ["This model missed our pass mark against published processes (70% of each outcome right, and temperatures within 50 K, better than guessing their median and 75% in order). So did an earlier version, whose cases guided its changes. It ran at its own doses, on flat faces, and is fitted to no case, but wasn't built blind to any. Growth counted, self-limited or not, at any temperature that the paper tried, unless one foreign solid stayed favoured. The figures are rev-vdW-DF2's. Its new cases are too few for a pass. Of 6 processes that grew the metal, it grew it in 3, but all of those are just old cases with one more dose. In 6 that grew an oxide or a nitride, it grew no metal, but nothing else either. For 7 precursors, its temperatures of decomposition were a mean 219 K from the published ones (42% of the absolute temperature; +162 K with its sign), or 120 K (23%; +40 K) if their carbon can become graphite, against 85 K for guessing their median. Many of the published ones are only upper bounds, and one is disputed. On the old cases, which are no test of the changes, it grew the metal in 19 of the 24 that did (RPBE in 4, and rev-vdW-DF2 in 2 if every adsorbate crowds every other), and wrongly in 3 of the 11 that didn't. It was off by 78 K (16%; +58 K) in 18 lowest reported temperatures of growth, against 47 K for guessing, and by 267 K (50%; +255 K) in 8 of decomposition, or 126 K (24%; +37 K) with graphite, against 86 K. Temperatures outside 50 to 650 °C count as those ends, and without graphite 9 of the 15 precursors didn't decompose below 650 °C. Most of the processes that grew the metal burn the ligands of Ru, Rh or Ir, and none confirms the model's growth from a chloride, or of a silicide or an aluminide.", "Against the tabulated enthalpies of 26 whole reactions of 12 precursors (halides, carbonyls and RuO₄), for each molecule of precursor, the mean absolute error was 1.57 eV (47% of the mean size) in rev-vdW-DF2, 1.59 (47%) in r²SCAN+rVV10, 1.94 (57%) in optB88-vdW and 1.76 (52%) in RPBE. Every one was too far uphill in every method, so the methods' spread doesn't show this error. VASP repeated three of them in all but RPBE, and was a further 0.05 to 0.36 eV uphill (2% to 13% of the error). In rev-vdW-DF2, 93 differences between them of over 0.3 eV (5.1 on average) were 15% off, and 95% had the right sign. So rev-vdW-DF2 missed our pass mark (0.5 eV and 15%). For 3 that burn two precursors' ligands, the mean absolute error was 5.53 eV (8.9% of the mean size) in rev-vdW-DF2, 4.46 (7.1%) in r²SCAN+rVV10, 5.67 (9.1%) in optB88-vdW and 4.88 (7.8%) in RPBE. So rev-vdW-DF2 missed our pass mark (the same).", "Against 15 barriers of small molecules on Ru, Rh, Ir and NiAl, derived from measurements (three are those of functionals that match molecular beams, one of them RPBE), the mean absolute error was 0.41 eV (46% of the mean size) in rev-vdW-DF2, 0.50 (55%) in r²SCAN+rVV10, 0.35 (39%) in optB88-vdW and 0.16 (18%) in RPBE. On average rev-vdW-DF2 put the 7 from the gas 0.56 eV (77%) too low, the 5 splittings on the surface 0.29 eV (31%) too low and the 3 recombinations 0.28 eV (22%) too high. In rev-vdW-DF2, 29 differences between them of over 0.2 eV (0.87 on average) were 58% off, and 86% had the right sign. So rev-vdW-DF2 missed our pass mark (0.2 eV and 25%, with differences under 50% off and 85% right in sign). RPBE met it. Trends between faces are barely tested. No measured case had a halogen, a precursor or a large ligand, or was on Mo or a silicide.", "Against 9 binding energies of H, O and small molecules on Ru, Rh and Ir, derived from measurements, the mean absolute error was 0.33 eV (29% of the mean size) in rev-vdW-DF2, 0.49 (43%) in r²SCAN+rVV10, 0.33 (29%) in optB88-vdW and 0.29 (25%) in RPBE. In rev-vdW-DF2, all of them were too strong. RPBE's error is mostly that of NH₃ and two alkanes, which it binds too weakly or not at all. In rev-vdW-DF2, 7 differences between them of over 0.2 eV (0.61 on average) were 25% off, and 100% had the right sign. So rev-vdW-DF2 missed our pass mark (0.2 eV and 25%, with differences under 50% off and 85% right in sign). Trends between faces are barely tested. No measured case had a halogen, a precursor or a large ligand, or was on Mo or a compound."], "this_network": {"fragments": 98, "steps": {"with a saddle": 140, "with an estimated top": 3}, "layers": 14}, "how_steps_are_given": "Each functional's list is the reaction energy and the barrier (electronic, in eV), and log10 of the rate constant per second at 200, 300 and 400 °C. All are for the bare face, and count from reactants that lie apart, so crowding changes them. A rate is the constant times each reactant's coverage, and a landing's is for one site at its dose's pressure. The bonds and the prefactor are rev-vdW-DF2's, and the prefactor goes with the electronic barrier at 300 °C. The lists of fastest steps rank only scissions, chosen transfers and desorption, and not additions or most other reverse steps, which may be faster.", "cycle": {"simulation": "rev-vdW-DF2's at 400 °C", "outcome": "no growth of Rh, with solid C favoured", "route": "A closed route for one unit of film, which doesn't run at any useful rate. It's pieced together from the commonest steps in any of that simulation's cycles, with a preference for taking up a co-reactant and for ordinary by-products.", "net": {"reaction": "Rh(C2H4)2Cp(g) + 5/4 (CH3)3CNH2(g) → Rh(s) + 51/8 C2H4(g) + 5/4 HCN(g)", "electronic energy, and free energy at 200, 300 and 400 °C with each gas at 1 bar, in eV": {"rev-vdW-DF2": [5.38, 0.69, -0.18, -1.04], "r²SCAN+rVV10": [5.98, 1.3, 0.43, -0.43], "optB88-vdW": [5.02, 0.34, -0.53, -1.39], "RPBE": [3.95, -0.73, -1.6, -2.46]}, "agreement": "The functionals disagree on the sign at 300 °C, where they differ by up to 2.03 eV, or 296% of its mean size.", "by_other_methods": {"about": "Enthalpy at 298 K, partly from measurement. The gases and the solid's free atoms are in each method, in Gaussians, with rev-vdW-DF2's vibrations. The atoms condense by their elements' measured enthalpies of sublimation (CRC Handbook, 2000), and a compound forms from its elements in rev-vdW-DF2. It has no spin–orbit coupling, whose lowering of a heavy atom would put deposition further downhill. No rate or simulation uses it. Against the tabulated enthalpies of 12 reductions of gaseous halides and oxides by H₂, the mean absolute error was 0.46 eV (20% of the mean size) in ωB97M-V, 0.55 (23%) in ωB97M(2) and 0.35 (15%) in CCSD(T). So ωB97M-V missed our pass mark (0.5 eV and 15%). On the 26 reactions by which the slabs' methods were checked, the mean absolute error was 0.72 eV (21% of the mean size) in ωB97M-V, 0.85 (25%) in ωB97M(2) and 0.32 (9.4%) in CCSD(T). On the 3 that burn ligands, the mean absolute error was 1.68 eV (2.7% of the mean size) in ωB97M-V, 1.68 (2.7%) in ωB97M(2) and 0.32 (2.1%) in CCSD(T) (on the 1 that gave a value). No scored case had Rh or Ir.", "enthalpy_at_25_°C_eV": {"CCSD(T)": 4.43, "ωB97M-V": 4.24, "ωB97M(2)": 4.93}}}, "doses": [{"dose": "Rh(C2H4)2Cp", "sum": "Rh(C2H4)2Cp(g) + 25/4 CCHCHC* → Rh(s) + 51/8 C2H4(g) + 85/8 C2*", "steps": [{"step": "Rh(C2H4)2Cp(g) → Rh(C2H4)2(Cp)*", "rev-vdW-DF2": [-1.41, 0.0, 3.7, 3.7, 3.7], "r²SCAN+rVV10": [-1.77, 0.0, 3.7, 3.7, 3.7], "optB88-vdW": [-1.38, 0.0, 3.7, 3.7, 3.7], "RPBE": [0.27, 0.27, -3.8, -3.2, -2.7]}, {"step": "Rh(C2H4)2(Cp)* → Rh(C2H4)2* + (Cp)*", "note": "Its top isn't a converged saddle, but is held where a learned potential's was.", "rev-vdW-DF2": [-1.89, 0.54, 8.0, 8.9, 9.6], "r²SCAN+rVV10": [-2.1, 0.61, 7.2, 8.3, 9.0], "optB88-vdW": [-1.87, 0.51, 8.3, 9.2, 9.8], "RPBE": [-1.26, 0.46, 8.8, 9.6, 10.2], "log10_prefactor": 13.7}, {"step": "Rh(C2H4)2* → Rh(C2H4)* + C2H4*", "rev-vdW-DF2": [-0.11, 0.09, 11.3, 11.4, 11.5], "r²SCAN+rVV10": [-0.08, 0.11, 11.2, 11.4, 11.5], "optB88-vdW": [-0.11, 0.11, 11.2, 11.3, 11.4], "RPBE": [-0.23, 0.16, 10.7, 10.9, 11.1], "bonds_at_the_saddle": "Rh–C 2.60 Å", "log10_prefactor": 12.3}, {"step": "(Cp)* → cyclo[CCHCHCHCH]* + H*", "rev-vdW-DF2": [0.69, 1.13, 2.8, 4.7, 6.0], "r²SCAN+rVV10": [0.66, 1.16, 2.6, 4.5, 5.9], "optB88-vdW": [0.74, 1.19, 2.3, 4.2, 5.6], "RPBE": [0.74, 1.19, 2.3, 4.2, 5.6], "bonds_at_the_saddle": "C–H 1.71 Å", "log10_prefactor": 14.7}, {"step": "cyclo[CCHCHCHCH]* → CHCHCHCHC*", "rev-vdW-DF2": [-0.57, 0.85, 4.3, 5.8, 6.9], "r²SCAN+rVV10": [-0.67, 0.87, 4.1, 5.6, 6.7], "optB88-vdW": [-0.51, 0.9, 3.8, 5.4, 6.5], "RPBE": [-0.5, 0.89, 3.9, 5.4, 6.6], "bonds_at_the_saddle": "C–C 1.98 Å", "log10_prefactor": 13.3}, {"step": "CHCHCHCHC* → CCHCHCHC* + H*", "rev-vdW-DF2": [-0.23, 0.39, 10.6, 11.1, 11.6], "r²SCAN+rVV10": [-0.3, 0.35, 11.0, 11.5, 11.9], "optB88-vdW": [-0.21, 0.42, 10.2, 10.8, 11.3], "RPBE": [-0.27, 0.37, 10.8, 11.3, 11.7], "bonds_at_the_saddle": "C–H 1.50 Å", "log10_prefactor": 14.5}, {"step": "CCHCHCHC* → CHCHCHC* + C*", "rev-vdW-DF2": [0.58, 1.68, -4.7, -1.6, 0.5], "r²SCAN+rVV10": [0.44, 1.68, -4.7, -1.7, 0.5], "optB88-vdW": [0.71, 1.69, -4.8, -1.8, 0.4], "RPBE": [0.76, 1.72, -5.2, -2.0, 0.2], "bonds_at_the_saddle": "C–C 2.31 Å", "log10_prefactor": 13.1}, {"step": "CHCHCHC* → CCHCHC* + H*", "rev-vdW-DF2": [-0.25, 0.33, 10.8, 11.2, 11.5], "r²SCAN+rVV10": [-0.31, 0.3, 11.0, 11.4, 11.7], "optB88-vdW": [-0.21, 0.38, 10.2, 10.7, 11.1], "RPBE": [-0.23, 0.36, 10.4, 10.9, 11.3], "bonds_at_the_saddle": "C–H 1.57 Å", "log10_prefactor": 14.1}, {"step": "CCHCHC* → CHCHC* + C*", "times": "29/4", "rev-vdW-DF2": [0.54, 1.53, -2.7, 0.0, 2.0], "r²SCAN+rVV10": [0.39, 1.54, -2.8, 0.0, 1.9], "optB88-vdW": [0.56, 1.56, -3.1, -0.3, 1.7], "RPBE": [0.59, 1.58, -3.3, -0.4, 1.6], "bonds_at_the_saddle": "C–C 2.08 Å", "log10_prefactor": 13.5}, {"step": "Rh(C2H4)* → Rh* + C2H4*", "rev-vdW-DF2": [0.35, 0.52, 6.8, 7.7, 8.4], "r²SCAN+rVV10": [0.32, 0.46, 7.4, 8.2, 8.8], "optB88-vdW": [0.35, 0.52, 6.7, 7.7, 8.3], "RPBE": [0.61, 0.83, 3.4, 4.9, 6.0], "bonds_at_the_saddle": "Rh–C 2.78 Å", "log10_prefactor": 12.3}, {"step": "CHCHC* → CHC* + CH*", "times": "29/4", "rev-vdW-DF2": [-0.07, 1.14, 2.0, 4.1, 5.5], "r²SCAN+rVV10": [-0.16, 1.19, 1.5, 3.6, 5.1], "optB88-vdW": [0.0, 1.17, 1.7, 3.8, 5.2], "RPBE": [-0.01, 1.18, 1.6, 3.7, 5.2], "bonds_at_the_saddle": "C–C 2.00 Å", "log10_prefactor": 14.1}, {"step": "CHC* → C2* + H*", "times": "29/4", "rev-vdW-DF2": [0.56, 1.32, 0.6, 2.9, 4.5], "r²SCAN+rVV10": [0.49, 1.31, 0.7, 2.9, 4.5], "optB88-vdW": [0.6, 1.36, 0.2, 2.6, 4.2], "RPBE": [0.59, 1.35, 0.3, 2.6, 4.2], "bonds_at_the_saddle": "C–H 1.63 Å", "log10_prefactor": 14.5}, {"step": "C* + H* → CH*", "times": "3/2", "rev-vdW-DF2": [-0.28, 0.74, 5.5, 6.9, 7.8], "r²SCAN+rVV10": [-0.17, 0.82, 4.7, 6.2, 7.3], "optB88-vdW": [-0.35, 0.74, 5.5, 6.9, 7.9], "RPBE": [-0.37, 0.73, 5.6, 7.0, 8.0], "bonds_at_the_saddle": "C–H 1.61 Å", "log10_prefactor": 13.4}, {"step": "2 CH* → C2H2*", "times": "35/8", "rev-vdW-DF2": [0.46, 1.14, 0.6, 2.8, 4.3], "r²SCAN+rVV10": [0.57, 1.21, -0.1, 2.1, 3.7], "optB88-vdW": [0.4, 1.13, 0.7, 2.9, 4.4], "RPBE": [0.4, 1.13, 0.8, 2.9, 4.4], "bonds_at_the_saddle": "C–C 2.31 Å", "log10_prefactor": 12.8}, {"step": "C2H2* + H* → CH2CH*", "times": "35/8", "rev-vdW-DF2": [0.42, 0.63, 6.1, 7.3, 8.2], "r²SCAN+rVV10": [0.46, 0.67, 5.7, 7.0, 7.9], "optB88-vdW": [0.37, 0.64, 6.0, 7.3, 8.1], "RPBE": [0.35, 0.62, 6.2, 7.4, 8.3], "bonds_at_the_saddle": "C–H 1.50 Å", "log10_prefactor": 12.9}, {"step": "CH2CH* + H* → C2H4*", "times": "35/8", "rev-vdW-DF2": [0.07, 0.52, 7.1, 8.2, 8.9], "r²SCAN+rVV10": [0.17, 0.62, 6.1, 7.3, 8.2], "optB88-vdW": [-0.08, 0.48, 7.6, 8.6, 9.3], "RPBE": [-0.13, 0.49, 7.5, 8.5, 9.2], "bonds_at_the_saddle": "C–H 1.61 Å", "log10_prefactor": 12.8}, {"step": "C2H4* → C2H4(g)", "times": "51/8", "rev-vdW-DF2": [1.26, 1.26, 3.3, 5.4, 6.9], "r²SCAN+rVV10": [1.49, 1.49, 0.7, 3.3, 5.1], "optB88-vdW": [1.23, 1.23, 3.6, 5.7, 7.2], "RPBE": [0.51, 0.51, 11.2, 12.0, 12.5], "log10_prefactor": 16.5}, {"step": "2 C* → C2*", "times": "27/8", "rev-vdW-DF2": [0.73, 1.74, -5.2, -2.0, 0.2], "r²SCAN+rVV10": [0.9, 1.87, -6.6, -3.1, -0.7], "optB88-vdW": [0.69, 1.71, -4.9, -1.7, 0.5], "RPBE": [0.64, 1.68, -4.6, -1.5, 0.7], "bonds_at_the_saddle": "C–C 2.29 Å", "log10_prefactor": 13.3}, {"step": "Rh* → Rh(s)", "reaction_energy_eV": {"rev-vdW-DF2": -1.55, "r²SCAN+rVV10": -1.62, "optB88-vdW": -1.47, "RPBE": -1.36}}]}, {"dose": "(CH3)3CNH2", "sum": "5/4 (CH3)3CNH2(g) + 85/8 C2* → 25/4 CCHCHC* + 5/4 HCN(g)", "steps": [{"step": "(CH3)3CNH2(g) → (CH3)3CNH2*", "times": "5/4", "rev-vdW-DF2": [-1.44, 0.0, 5.0, 4.9, 4.9], "r²SCAN+rVV10": [-1.67, 0.0, 5.0, 4.9, 4.9], "optB88-vdW": [-1.51, 0.0, 5.0, 4.9, 4.9], "RPBE": [-0.32, 0.0, 3.5, 3.2, 2.9]}, {"step": "(CH3)3CNH2* → CH3C(CH2)(CH3)NH2* + H*", "times": "5/4", "rev-vdW-DF2": [-0.02, 0.64, 6.9, 7.9, 8.6], "r²SCAN+rVV10": [-0.12, 0.6, 7.3, 8.2, 8.9], "optB88-vdW": [0.07, 0.75, 5.7, 6.9, 7.7], "RPBE": [0.28, 0.92, 4.0, 5.5, 6.5], "bonds_at_the_saddle": "C–H 1.52 Å", "log10_prefactor": 13.5}, {"step": "CH3C(CH2)(CH3)NH2* → CH3C(CH)(CH3)NH2* + H*", "times": "5/4", "rev-vdW-DF2": [-0.26, 0.33, 10.4, 10.8, 11.2], "r²SCAN+rVV10": [-0.33, 0.29, 10.8, 11.2, 11.4], "optB88-vdW": [-0.15, 0.44, 9.2, 9.9, 10.3], "RPBE": [-0.12, 0.47, 8.9, 9.6, 10.1], "bonds_at_the_saddle": "C–H 1.57 Å", "log10_prefactor": 13.7}, {"step": "CH3C(CH)(CH3)NH2* → CH3C(C)(CH3)NH2* + H*", "times": "5/4", "rev-vdW-DF2": [-0.3, 0.32, 10.7, 11.2, 11.4], "r²SCAN+rVV10": [-0.38, 0.29, 11.0, 11.4, 11.7], "optB88-vdW": [-0.2, 0.39, 9.9, 10.5, 10.9], "RPBE": [-0.22, 0.41, 9.8, 10.4, 10.8], "bonds_at_the_saddle": "C–H 1.53 Å", "log10_prefactor": 14.0}, {"step": "CH3C(C)(CH3)NH2* → CH3C(C)CH3* + NH2*", "times": "5/4", "rev-vdW-DF2": [-0.24, 1.06, 4.6, 6.4, 7.7], "r²SCAN+rVV10": [-0.32, 1.16, 3.5, 5.5, 6.9], "optB88-vdW": [-0.25, 0.97, 5.5, 7.2, 8.3], "RPBE": [-0.17, 0.96, 5.6, 7.2, 8.4], "bonds_at_the_saddle": "C–N 2.56 Å", "log10_prefactor": 15.7}, {"step": "CH3C(C)CH3* → CH3C(C)CH2* + H*", "times": "5/4", "rev-vdW-DF2": [0.03, 0.7, 6.5, 7.6, 8.4], "r²SCAN+rVV10": [-0.02, 0.69, 6.7, 7.7, 8.5], "optB88-vdW": [0.11, 0.8, 5.5, 6.8, 7.7], "RPBE": [0.2, 0.86, 4.8, 6.2, 7.2], "bonds_at_the_saddle": "C–H 1.54 Å", "log10_prefactor": 13.8}, {"step": "CH3C(C)CH2* → CH3C(C)CH* + H*", "times": "5/4", "rev-vdW-DF2": [-0.02, 0.52, 8.8, 9.6, 10.2], "r²SCAN+rVV10": [-0.12, 0.47, 9.4, 10.1, 10.6], "optB88-vdW": [0.09, 0.63, 7.6, 8.6, 9.3], "RPBE": [0.07, 0.61, 7.9, 8.8, 9.5], "bonds_at_the_saddle": "C–H 1.58 Å", "log10_prefactor": 14.2}, {"step": "CH3C(C)CH* → CH3C(C)C* + H*", "times": "5/4", "rev-vdW-DF2": [0.2, 0.72, 6.6, 7.7, 8.5], "r²SCAN+rVV10": [0.15, 0.72, 6.7, 7.8, 8.6], "optB88-vdW": [0.28, 0.81, 5.7, 7.0, 7.9], "RPBE": [0.26, 0.8, 5.8, 7.1, 8.0], "bonds_at_the_saddle": "C–H 1.63 Å", "log10_prefactor": 14.1}, {"step": "CH3C(C)C* → CH3CC* + C*", "times": "5/4", "rev-vdW-DF2": [0.06, 1.07, 2.7, 4.6, 6.0], "r²SCAN+rVV10": [-0.09, 1.06, 2.7, 4.7, 6.0], "optB88-vdW": [0.11, 1.07, 2.7, 4.6, 6.0], "RPBE": [0.15, 1.09, 2.4, 4.4, 5.8], "bonds_at_the_saddle": "C–C 2.13 Å", "log10_prefactor": 14.0}, {"step": "CH3CC* → CH3C* + C*", "times": "5/4", "rev-vdW-DF2": [-0.58, 0.71, 5.2, 6.5, 7.4], "r²SCAN+rVV10": [-0.7, 0.67, 5.6, 6.8, 7.7], "optB88-vdW": [-0.57, 0.7, 5.3, 6.5, 7.4], "RPBE": [-0.54, 0.72, 5.1, 6.4, 7.3], "bonds_at_the_saddle": "C–C 2.32 Å", "log10_prefactor": 12.7}, {"step": "CH3C* → CH2C* + H*", "times": "5/4", "rev-vdW-DF2": [0.23, 0.87, 4.5, 5.9, 6.9], "r²SCAN+rVV10": [0.14, 0.82, 5.0, 6.4, 7.3], "optB88-vdW": [0.3, 0.96, 3.5, 5.1, 6.2], "RPBE": [0.42, 1.05, 2.5, 4.3, 5.5], "bonds_at_the_saddle": "C–H 1.61 Å", "log10_prefactor": 13.6}, {"step": "CH2C* → CHC* + H*", "times": "5/4", "rev-vdW-DF2": [0.33, 1.2, 2.2, 4.2, 5.6], "r²SCAN+rVV10": [0.25, 1.17, 2.6, 4.5, 5.8], "optB88-vdW": [0.46, 1.34, 0.8, 3.0, 4.6], "RPBE": [0.49, 1.34, 0.8, 3.0, 4.6], "bonds_at_the_saddle": "C–H 1.48 Å", "log10_prefactor": 14.8}, {"step": "C2* → 2 C*", "times": "45/8", "rev-vdW-DF2": [-0.73, 1.01, 2.3, 4.2, 5.5], "r²SCAN+rVV10": [-0.9, 0.97, 2.8, 4.5, 5.8], "optB88-vdW": [-0.69, 1.02, 2.2, 4.1, 5.4], "RPBE": [-0.64, 1.04, 2.0, 3.9, 5.2], "bonds_at_the_saddle": "C–C 2.29 Å", "log10_prefactor": 13.0}, {"step": "NH2* → NH* + H*", "times": "5/4", "rev-vdW-DF2": [-0.28, 0.91, 5.2, 6.6, 7.6], "r²SCAN+rVV10": [-0.34, 0.91, 5.1, 6.5, 7.6], "optB88-vdW": [-0.22, 0.98, 4.4, 6.0, 7.1], "RPBE": [-0.19, 1.01, 4.0, 5.7, 6.8], "bonds_at_the_saddle": "N–H 1.41 Å", "log10_prefactor": 14.6}, {"step": "NH* → H* + N*", "times": "5/4", "rev-vdW-DF2": [0.08, 1.17, 2.4, 4.3, 5.7], "r²SCAN+rVV10": [-0.01, 1.18, 2.2, 4.2, 5.6], "optB88-vdW": [0.15, 1.23, 1.8, 3.8, 5.3], "RPBE": [0.13, 1.2, 2.0, 4.0, 5.4], "bonds_at_the_saddle": "N–H 1.46 Å", "log10_prefactor": 14.6}, {"step": "C2* + H* → CHC*", "times": "5", "rev-vdW-DF2": [-0.56, 0.76, 5.5, 6.9, 7.9], "r²SCAN+rVV10": [-0.49, 0.82, 4.8, 6.4, 7.4], "optB88-vdW": [-0.6, 0.76, 5.5, 6.9, 7.9], "RPBE": [-0.59, 0.76, 5.5, 6.9, 7.9], "bonds_at_the_saddle": "C–H 1.63 Å", "log10_prefactor": 13.6}, {"step": "C* + H* → CH*", "times": "15/2", "values": "as above"}, {"step": "CHC* + CH* → CHCHC*", "times": "25/4", "rev-vdW-DF2": [0.07, 1.21, 0.1, 2.3, 3.9], "r²SCAN+rVV10": [0.16, 1.35, -1.4, 1.2, 2.9], "optB88-vdW": [0.0, 1.17, 0.5, 2.7, 4.2], "RPBE": [0.01, 1.19, 0.3, 2.5, 4.1], "bonds_at_the_saddle": "C–C 2.00 Å", "log10_prefactor": 13.0}, {"step": "CHCHC* + C* → CCHCHC*", "times": "25/4", "rev-vdW-DF2": [-0.54, 0.99, 2.3, 4.2, 5.5], "r²SCAN+rVV10": [-0.39, 1.15, 0.7, 2.8, 4.3], "optB88-vdW": [-0.56, 1.0, 2.2, 4.1, 5.4], "RPBE": [-0.59, 0.99, 2.4, 4.2, 5.5], "bonds_at_the_saddle": "C–C 2.08 Å", "log10_prefactor": 12.9}, {"step": "CH* + N* → HCN*", "times": "5/4", "rev-vdW-DF2": [0.73, 1.59, -3.6, -0.6, 1.5], "r²SCAN+rVV10": [0.85, 1.72, -5.0, -1.8, 0.5], "optB88-vdW": [0.66, 1.6, -3.7, -0.7, 1.4], "RPBE": [0.63, 1.56, -3.2, -0.3, 1.7], "bonds_at_the_saddle": "C–N 1.80 Å", "log10_prefactor": 13.4}, {"step": "HCN* → HCN(g)", "times": "5/4", "rev-vdW-DF2": [1.53, 1.53, 0.9, 3.6, 5.5], "r²SCAN+rVV10": [1.79, 1.79, -1.9, 1.4, 3.6], "optB88-vdW": [1.42, 1.42, 2.1, 4.7, 6.4], "RPBE": [0.79, 0.79, 8.8, 10.2, 11.1], "log10_prefactor": 17.1}]}]}, "competing_reactions": {"fastest_steps_of_each_reactant_and_ligand": {"Rh(C2H4)2(Cp)*": [{"step": "Rh(C2H4)2(Cp)* → Rh(C2H4)2* + (Cp)*", "values": "as above"}, {"step": "Rh(C2H4)2(Cp)* → Rh(cyclo[CCHCHCHCH])(C2H4)2* + H*", "rev-vdW-DF2": [-1.73, 0.59, 7.9, 8.8, 9.4], "r²SCAN+rVV10": [-1.95, 0.61, 7.6, 8.6, 9.3], "optB88-vdW": [-1.64, 0.6, 7.7, 8.7, 9.3], "RPBE": [-0.91, 0.58, 8.0, 8.9, 9.5], "bonds_at_the_saddle": "C–H 1.56 Å", "log10_prefactor": 13.9}, {"step": "Rh(C2H4)2(Cp)* + H* → Rh(C2H4)2* + CpH*", "note": "Its top isn't a converged saddle, but is held where a learned potential's was.", "rev-vdW-DF2": [-1.26, 0.9, 3.9, 5.5, 6.7], "r²SCAN+rVV10": [-1.38, 1.0, 2.8, 4.6, 5.9], "optB88-vdW": [-1.32, 0.87, 4.2, 5.8, 6.9], "RPBE": [-0.73, 0.64, 6.6, 7.8, 8.6], "log10_prefactor": 13.5}, {"step": "Rh(C2H4)2(Cp)* → Rh(C2H4)2Cp(g)", "rev-vdW-DF2": [1.41, 1.41, 2.7, 5.2, 6.9], "r²SCAN+rVV10": [1.77, 1.77, -1.2, 2.0, 4.2], "optB88-vdW": [1.38, 1.38, 3.0, 5.5, 7.2], "RPBE": [-0.27, 0.0, 13.0, 13.1, 13.1], "log10_prefactor": 17.6}], "(CH3)3CNH2*": [{"step": "(CH3)3CNH2* → CH3C(CH2)(CH3)NH2* + H*", "values": "as above"}, {"step": "(CH3)3CNH2* → (CH3)3CNH2(g)", "rev-vdW-DF2": [1.44, 1.44, 2.5, 5.0, 6.7], "r²SCAN+rVV10": [1.67, 1.67, 0.0, 3.0, 5.0], "optB88-vdW": [1.51, 1.51, 1.7, 4.4, 6.2], "RPBE": [0.32, 0.32, 13.0, 13.1, 13.1], "log10_prefactor": 17.6}], "C2H4*": [{"step": "C2H4* → CH2CH* + H*", "rev-vdW-DF2": [-0.07, 0.45, 9.0, 9.5, 9.9], "r²SCAN+rVV10": [-0.17, 0.44, 9.0, 9.6, 10.0], "optB88-vdW": [0.08, 0.56, 7.8, 8.6, 9.1], "RPBE": [0.13, 0.62, 7.2, 8.1, 8.7], "bonds_at_the_saddle": "C–H 1.61 Å", "log10_prefactor": 13.5}, {"step": "C2H4* → C2H4(g)", "values": "as above"}, {"step": "C2H4* → 2 CH2*", "rev-vdW-DF2": [0.23, 1.23, 0.4, 2.6, 4.1], "r²SCAN+rVV10": [0.11, 1.25, 0.2, 2.4, 3.9], "optB88-vdW": [0.42, 1.32, -0.6, 1.7, 3.4], "RPBE": [0.47, 1.39, -1.3, 1.1, 2.8], "bonds_at_the_saddle": "C–C 1.97 Å", "log10_prefactor": 13.4}], "(Cp)*": [{"step": "(Cp)* → cyclo[CCHCHCHCH]* + H*", "values": "as above"}, {"step": "(Cp)* → CHCHCHCHCH*", "rev-vdW-DF2": [0.36, 1.14, 1.6, 3.6, 5.0], "r²SCAN+rVV10": [0.31, 1.17, 1.3, 3.3, 4.8], "optB88-vdW": [0.44, 1.2, 0.9, 3.0, 4.5], "RPBE": [0.47, 1.23, 0.6, 2.8, 4.3], "bonds_at_the_saddle": "C–C 1.99 Å", "log10_prefactor": 13.6}]}, "the_precursor_alone": {"about": "One dose and purge of the precursor on the clean face at 400 °C, in rev-vdW-DF2's simulation.", "gases_given_off_less_taken_up_per_nm2": {"H2(g)": 6.1, "C2H4(g)": 2.4, "Rh(C2H4)2Cp(g)": -2.3}, "left_on_each_nm2": {"CCHCHC*": 3.1, "CCHCHCHC*": 0.63, "C*": 0.25}, "one_of_its_routes": "Rh(C2H4)2Cp(g) → Rh(s) + CCHCHCHC* + 2 C2H4(g) + H2(g)", "steps": [{"step": "Rh(C2H4)2Cp(g) → Rh(C2H4)2(Cp)*", "values": "as above"}, {"step": "Rh(C2H4)2(Cp)* → Rh(cyclo[CCHCHCHCH])(C2H4)2* + H*", "values": "as above"}, {"step": "Rh(cyclo[CCHCHCHCH])(C2H4)2* → Rh(C2H4)2* + cyclo[CCHCHCHCH]*", "rev-vdW-DF2": [0.53, 0.53, 7.2, 8.2, 8.9], "r²SCAN+rVV10": [0.51, 0.61, 6.2, 7.4, 8.2], "optB88-vdW": [0.51, 0.51, 7.9, 8.8, 9.4], "RPBE": [0.4, 0.4, 8.7, 9.5, 10.0], "bonds_at_the_saddle": "Rh–C 2.85 Å", "log10_prefactor": 12.9}, {"step": "Rh(C2H4)2* → Rh(C2H4)* + C2H4*", "values": "as above"}, {"step": "cyclo[CCHCHCHCH]* → CHCHCHCHC*", "values": "as above"}, {"step": "CHCHCHCHC* → CCHCHCHC* + H*", "values": "as above"}, {"step": "Rh(C2H4)* → Rh* + C2H4*", "values": "as above"}, {"step": "C2H4* → C2H4(g)", "times": "2", "values": "as above"}, {"step": "2 H* → H2*, with no saddle by assumption", "note": "Many starts of H2* fell apart as they relaxed on the learned potential PET-MAD, so the simulation lets it split and rejoin with no saddle, beside any path that has one. DFT didn't test that.", "reaction_energy_eV": {"rev-vdW-DF2": 0.57, "r²SCAN+rVV10": 0.62, "optB88-vdW": 0.53, "RPBE": 0.53}}, {"step": "H2* → H2(g)", "rev-vdW-DF2": [0.47, 0.47, 9.4, 10.2, 10.7], "r²SCAN+rVV10": [0.65, 0.65, 7.4, 8.6, 9.3], "optB88-vdW": [0.39, 0.39, 10.3, 10.9, 11.3], "RPBE": [0.22, 0.22, 12.0, 12.3, 12.6], "log10_prefactor": 14.3}, {"step": "Rh* → Rh(s)", "values": "as above"}]}, "by_thermodynamics": {"about": "Each reactant's most favourable overall reaction by itself or with the film, whatever its rate, among the calculated solids and this network's gases, by rev-vdW-DF2's free energy at 300 °C.", "Rh(C2H4)2Cp": {"reaction": "Rh(C2H4)2Cp(g) → Rh(s) + 23/4 C(s) + 13/4 CH4(g)", "electronic energy, and free energy at 200, 300 and 400 °C with each gas at 1 bar, in eV": {"rev-vdW-DF2": [-4.73, -6.01, -6.25, -6.48], "r²SCAN+rVV10": [-4.85, -6.12, -6.36, -6.59], "optB88-vdW": [-4.82, -6.1, -6.34, -6.57], "RPBE": [-3.99, -5.27, -5.51, -5.74]}, "agreement": "The functionals agree on the sign at 300 °C, where they differ by up to 0.85 eV, or 14% of its mean size."}, "(CH3)3CNH2": {"reaction": "(CH3)3CNH2(g) → 5/4 C(s) + 1/2 N2(g) + 11/4 CH4(g)", "electronic energy, and free energy at 200, 300 and 400 °C with each gas at 1 bar, in eV": {"rev-vdW-DF2": [-0.53, -2.19, -2.48, -2.77], "r²SCAN+rVV10": [-0.49, -2.15, -2.44, -2.73], "optB88-vdW": [-0.62, -2.29, -2.58, -2.87], "RPBE": [-0.92, -2.58, -2.88, -3.17]}, "agreement": "The functionals agree on the sign at 300 °C, where they differ by up to 0.44 eV, or 17% of its mean size."}}, "decomposition_in_the_gas": {"method": "Single points in Gaussian bases in our DFT code, on PBE0-D3(BJ) structures, for the single steps that a search with the learned potential OrbMol-v2 found likeliest. Saddles have transition-state theory's rates, and bonds that break without one a ceiling, from rejoining at every collision. The rates are for 10 Pa of the vapour in 100 Pa of N2, and are forward ones alone, so less is lost where the products rejoin. Surfaces, chains and routes of several steps aren't counted, and can be far faster. Against 5 measured rates of silanes' and aluminium alkyls' eliminations at high pressure, the rates were off by a mean factor of 18.1 in ωB97M-V, 19.8 in PBE0-D3(BJ) and 86.0 in r²SCAN-D4. As free-energy barriers, in ωB97M-V, 8 differences between them of over 0.2 eV (0.68 on average) were 29% off, and 100% had the right sign. So ωB97M-V missed our pass mark (tenfold, with differences under 50% off and 85% right in sign). No transition metal's rate was checked, nor the slowing at low pressure. These rates aren't in the simulation.", "Rh(C2H4)2Cp": {"fastest_at_400_°C": "Rh(C2H4)2Cp → Rh(C2H4)Cp + C2H4", "log10 of a ceiling on the calculated channels' forward rate per second at 200, 300 and 400 °C": {"ωB97M-V": [0.8, 3.8, 5.6], "PBE0-D3(BJ)": [-0.7, 2.6, 4.8], "r²SCAN-D4": [-1.7, 1.7, 4.1], "ωB97M(2)": [-1.8, 1.7, 4.1], "CCSD(T)": [-0.9, 2.4, 4.7]}}, "(CH3)3CNH2": {"fastest_at_400_°C": "(CH3)3CNH2 → CH3C(CH3)NH2 + CH3", "log10 of a ceiling on the calculated channels' forward rate per second at 200, 300 and 400 °C": {"ωB97M-V": [-17.9, -11.6, -7.0], "PBE0-D3(BJ)": [-16.1, -9.9, -5.6], "r²SCAN-D4": [-13.8, -7.9, -3.9], "ωB97M(2)": [-18.6, -12.3, -7.6], "CCSD(T)": [-18.3, -11.8, -7.1]}}}}, "simulated_growth": {"about": "Simulated every 25 °C. Growth is the metal's atoms a nm² in the last cycle, and counts from 0.15. It's unlimited, as in chemical vapour deposition, if it's over 30 or if a dose of the precursor by itself still deposits over a quarter as much after 200 to 1,900 s of it, on the shared steps, which lack any traps or routes that this cycle's add. That deposit may then still be changing, by tenfold or more. What one reactant deposits otherwise is named at about that share, and etching is a net loss of the metal. Such rates assume an endless supply of gas. Self-limited growth needn't be saturated, since the cycle may clear the residues that stop a reactant by itself. A window is where growth is self-limited, the metal's share of the deposit is within 9 at.% of the film's, the precursor doesn't go on depositing with its residues, and no foreign solid is named. One is named only if it's favoured at the end of every dose (in unlimited growth, of the precursor's), among the elements and the incomplete set of compounds, nearly all binary, that were calculated. The face also has to hold over one atom a nm² of each of its foreign elements, even if only in whole ligands, so a solid may be favoured within a window too. Of several, the one that gains most for each of its atoms is named, though another may be more stable. All four functionals put every checked deposition from a halide, a carbonyl or RuO4 too far uphill, by about half of its enthalpy's mean size, so a lack of growth, or etching, may be false even where they agree.", "doubt": "The precursor's carbon has no sink in the model's main runs, so any that stays shuts the face, and limits the growth by assumption. A lack of deposition by the precursor alone, or a window's upper end, is therefore no sign that it's stable. In the other limit, if its carbon can also become graphite with no barrier, which may be too easy, the precursor alone first goes on depositing at 350 °C in rev-vdW-DF2. Only bare C atoms and chains become graphite, so any other fragments can jam the face, and delay that by over 100 K.", "rev-vdW-DF2": {"outcomes": {"50 to 650 °C": "no growth of Rh, with solid C favoured"}, "°C": [100, 150, 200, 250, 300, 350, 400], "Rh in a cycle": [0, 0, 0, 0, 0, 0, 0], "Rh from the precursor alone, with no sink for its carbon": [0.012, 0, 0, 0, 0, 0.0053, 0], "Rh from the precursor alone, if its residues can form solids, and its carbon graphite, with no barrier": [0.028, 0, 0, 0, 0, 0.2, 3.4], "C left in broken ligands by its first dose": [7.7, 14, 15, 16, 16, 16, 16], "at_400_°C_where_the_cycles_give_no_growth": {"left_on_each_nm2": {"CCHCHC*": 4.4, "N*": 0.39}}}, "r²SCAN+rVV10": {"outcomes": {"50 to 650 °C": "no growth of Rh, with solid C favoured"}, "°C": [100, 150, 200, 250, 300, 350, 400], "Rh in a cycle": [0, 0, 0, 0, 0, 0, 0], "Rh from the precursor alone, with no sink for its carbon": [0, 0.01, 0, 0, 0, 0, 0], "Rh from the precursor alone, if its residues can form solids, and its carbon graphite, with no barrier": [0, 0.0099, 0.0068, 0, 0, 0.01, 3.1], "C left in broken ligands by its first dose": [8.4, 13, 15, 16, 16, 16, 16], "at_400_°C_where_the_cycles_give_no_growth": {"left_on_each_nm2": {"CCHCHC*": 4.1, "N*": 0.54, "CCHCHCHC*": 0.32}}}, "optB88-vdW": {"outcomes": {"50 to 625 °C": "no growth of Rh, with solid C favoured", "650 °C": "self-limited growth, with solid C favoured"}, "°C": [100, 150, 200, 250, 300, 350, 400], "Rh in a cycle": [0, 0, 0, 0, 0, 0, 0], "Rh from the precursor alone, with no sink for its carbon": [0, 0, 0, 0, 0, 0.0054, 0], "Rh from the precursor alone, if its residues can form solids, and its carbon graphite, with no barrier": [0.0055, 0, 0, 0, 0, 0.11, 3.2], "C left in broken ligands by its first dose": [5.1, 13, 15, 16, 16, 16, 16], "at_400_°C_where_the_cycles_give_no_growth": {"left_on_each_nm2": {"CCHCHC*": 4.4, "N*": 0.4}, "most_limiting_step": "C2H2* → C2H2(g), in the dose and purge of (CH3)3CNH2. Its barrier on the bare face is 2.71 eV. Made ten times faster both ways, it raises the growth a few cycles later from 1.9e-06 to 5e-06, the most of 26 tried that pile up no residue. Over the last 20 of 200 more cycles the mean growth is 7.4e-05 with that haste, and 1.8e-06 without."}}, "RPBE": {"outcomes": {"50 to 250 °C": "no growth of Rh", "275 to 650 °C": "no growth of Rh, with solid C favoured"}, "°C": [100, 150, 200, 250, 300, 350, 400], "Rh in a cycle": [0, 0, 0, 0, 0, 0, 0], "Rh from the precursor alone, with no sink for its carbon": [0, 0, 0, 0, 0, 0, 0], "Rh from the precursor alone, if its residues can form solids, and its carbon graphite, with no barrier": [0, 0, 0, 0, 0, 0, 0], "C left in broken ligands by its first dose": [0, 0, 0, 0, 0, 0, 0], "at_400_°C_where_the_cycles_give_no_growth": {"left_on_each_nm2": {"C*": 2.0}, "most_limiting_step": "The face is still slowly filling with C, of which the doses remove less than they bring."}}, "rev-vdW-DF2, if every adsorbate crowds every other": {"50 to 650 °C": "no growth of Rh, with solid C favoured"}}, "one_simulated_cycle": {"about": "Cycle 100 of rev-vdW-DF2's simulation at 400 °C, on each nm². Only the largest amounts are given.", "doses": [{"dose": "Rh(C2H4)2Cp", "gases_given_off_less_taken_up": {}, "left_after_its_purge": {"CCHCHC*": 4.4, "N*": 0.39}}, {"dose": "(CH3)3CNH2", "gases_given_off_less_taken_up": {}, "left_after_its_purge": {"CCHCHC*": 4.4, "N*": 0.39}}]}, "simulated_window_up_to_400_°C": {"rev-vdW-DF2": "none", "r²SCAN+rVV10": "none", "optB88-vdW": "none", "RPBE": "none", "agreement": "No functional has one.", "rev-vdW-DF2, if every adsorbate crowds every other": "none"}}